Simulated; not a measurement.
{"formula": "SrTa2O6", "space_group": "Pnma", "property": "relaxed structure and ground state", "method": {"name": "RPBE", "program": "dft", "in_general": "The crystal is relaxed with density functional theory in a plane-wave PAW code, using RPBE, a GGA functional, with spin. DFT starts from a learned potential's guess (PET-MAD or PET-OMat) where that lies near the starting structure, and from the starting structure too where the guess goes far. A few collinear magnetic orders are tried wherever a moment survives, and the relaxation keeps the starting symmetry unless such an order lowers it. All this is at 0 K, for perfectly ordered crystals, without zero-point energy, spin–orbit coupling, a Hubbard U or long-range dispersion forces."}, "values": {"volume_Å3_per_atom": 13.92, "density_g_per_cm3": 7.23, "formation_energy_eV_per_atom": -2.858, "band_gap_eV": 3.3, "least_direct_gap_eV": 3.3, "magnetic_order": "none"}, "structure": {"cell": {"a": 11.26, "b": 7.76, "c": 5.735}, "sites": [["Sr", "4c", 0.0391, 0.25, 0.0372], ["Ta", "8d", 0.1424, 0.5046, 0.5305], ["O", "4c", 0.1446, 0.25, 0.4749], ["O", "4c", 0.3697, 0.25, 0.1305], ["O", "8d", 0.024, 0.5314, 0.2817], ["O", "8d", 0.2161, 0.0449, 0.853]], "relaxed_in": "RPBE", "starting_structure": "a measured one from the Crystallography Open Database", "before_relaxation": {"space_group": "Pnma", "cell": {"a": 11.013, "b": 7.632, "c": 5.621}, "sites": [["Sr", "4c", 0.0387, 0.25, 0.0377], ["Ta", "8d", 0.1426, 0.5042, 0.5362], ["O", "4c", 0.143, 0.25, 0.469], ["O", "4c", 0.371, 0.25, 0.141], ["O", "8d", 0.025, 0.533, 0.28], ["O", "8d", 0.215, 0.049, 0.859]]}}, "measured": ["Measured at an unlisted temperature: a = 11.013 Å, b = 7.632 Å and c = 5.621 Å (Zhurnal Neorganicheskoi Khimii 38, 1071, 1993; COD 1534928). The relaxed volume is 6.1% larger. In the measured cell, the relaxed fractional coordinates put every atom within 0.07 Å of its measured place."], "notes_on_the_results": {"notes": ["Relaxed SrTa₂O₆: space group Pnma, 36 atoms in the primitive cell, 13.92 Å³ per atom, 7.23 g/cm³", "Neighbours: Sr has 8 O at 2.59 to 2.78 Å [1 more O at 3.44 Å]. Ta has 6 O at 1.92 to 2.18 Å [TaO₆ octahedron, uneven bonds, angles 78 to 100°]. O1 has 2 Ta at 2.00 Å (162° apart) and 1 Sr at 2.78 Å. O2 has 2 Ta at 1.99 Å (146° apart) and 1 Sr at 2.70 Å. O3 has 2 Ta at 1.96 and 2.18 Å (102° apart) and 2 Sr at 2.59 and 2.60 Å. O4 has 2 Ta at 1.92 and 2.06 Å (141° apart) and 1 Sr at 2.76 Å. The shortest Ta–Ta distance is 3.23 Å and Sr–Ta 3.64 Å.", "Formation energy: −2.858 eV per atom, from fcc Sr (space group Fm-3m, ferromagnetic in RPBE, unlike the real metal), bcc Ta (space group Im-3m) and O₂ molecules.", "Magnetism: no moments survive from a start with parallel spins.", "Band gap (RPBE): 3.30 eV, direct, at Γ."]}, "run_times": {"this_calculation": ["The learned potential PET-MAD, first guess at the structure, which DFT may not use (36 atoms): 10 s on 4 vCPUs (AMD EPYC).", "RPBE single point, 2 runs (36 atoms): 41 s (80 k-points) and 47 s (24 k-points, spin-polarised) on 4 vCPUs (AMD EPYC).", "RPBE relaxation (36 atoms, 24 k-points, 7 steps): 8 s on 16 vCPUs (AMD EPYC).", "RPBE single point with band energies (36 atoms, 16 k-points, bands at 58 k-points): 13 s on 16 vCPUs (AMD EPYC).", "RPBE single point with band energies (36 atoms, 16 k-points, bands at 4 k-points): 14 s on 4 vCPUs (AMD EPYC).", "Together these used 13 vCPU-minutes."]}}